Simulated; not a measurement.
{"formula": "CuAu8Ga2", "space_group": "C2/m", "property": "Bader charges", "method": {"name": "r²SCAN, with Bader's analysis of the density", "program": "our DFT code", "known_error": "In our tests on over 100 crystals, our DFT code's and VASP's mean charges of an element differed by 0.01 e in the median, and by about 0.3 e at most, in perchlorates, where our DFT code's match a calculation with all the electrons."}, "notes": ["Sites are numbered by element in the order of the structure's list, and are given only where an element's atoms differ by 0.05 e or more.", "A Bader charge is not an oxidation state: in a salt it's usually smaller, and in an alloy it also counts how the atoms share the space.", "Our own script averages the atoms' charges, and gives any maximum of the density on a bond between two like atoms of a non-metal or metalloid to those atoms.", "Electrons between the atoms, as in an electride, count as an atom's unless the density has a maximum there.", "The values leave out spin–orbit coupling."], "values": {"mean_charges_e": {"Cu": 0.24, "Au": -0.21, "Ga": 0.72}, "charges_of_unlike_sites_e": {"Au1": -0.25, "Au2": -0.14, "Au3": -0.23}, "mean_basin_volumes_Å3": {"Cu": 11.4, "Au": 20.0, "Ga": 13.6}}, "structure": {"cell": {"a": 12.223, "b": 7.117, "c": 4.689, "beta": 103.7}, "sites": [["Cu", "2a", 0, 0, 0], ["Au", "4i", 0.2198, 0, 0.0996], ["Au", "4i", 0.3521, 0, 0.6746], ["Au", "8j", 0.0723, 0.2988, 0.7853], ["Ga", "4i", 0.1268, 0, 0.5291]], "relaxed_in": "r²SCAN", "starting_structure": "a calculated one from the Alexandria database"}, "ground_state": {"method": "r²SCAN", "program": "our DFT code", "energy_above_hull_meV_per_atom": 46, "magnetic_order": "none"}, "run_times": {"this_property": ["Our DFT code, r²SCAN single point with Bader charges (11 atoms, 480 k-points): 30 s on 16 vCPUs (Intel Xeon)."]}}